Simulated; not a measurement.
{"formula": "Sc2O2S", "space_group": "P6_3/mmc", "property": "vacancy", "of": {"defect": "Sc vacancy", "charge": 0}, "method": {"name": "r²SCAN supercell, relaxed in a fixed cell", "program": "dft", "known_error": "In 25 pure metals the vacancy's energy was 0.3 eV from the measured one on average and up to 1.1 eV off, and five vacancies other than O's in compounds with a gap were 0.2 to 1.1 eV too low; no alloy or metallic compound was checked, and of magnetic compounds only two oxides, whose O vacancies were 0.3 and 0.9 eV too high."}, "notes": ["It is in a supercell of 90 atoms that repeats every 10.6 Å.", "In the compound the chemical potential of Sc is at most its element's, and wherever it is lower, the vacancy costs less by as much.", "Only the neutral defect was calculated, though in a crystal with a gap a charged one may cost less.", "The remaining notes are on the crystal's structure and ground state.", "The gap in r²SCAN is typically 20 to 30% too narrow, by our tests."], "caution": "Some of these results are doubtful; see the notes after them.", "structure": {"cell": {"a": 3.528, "c": 12.543}, "sites": [["Sc", "4f", "1/3", "2/3", 0.1065], ["O", "4f", "1/3", "2/3", 0.5652], ["S", "2b", 0, 0, 0.25]], "relaxed_in": "r²SCAN", "starting_structure": "a measured one from the Crystallography Open Database"}, "values": {"formation_energy_with_its_atom_put_in_its_element_eV": 10.24, "the_same_with_no_atom_moved_eV": 12.29, "element_as": "hcp Sc (space group P6_3/mmc, ferromagnetic in r²SCAN, unlike the real metal; the moments lower that metal by about 40 meV per Sc atom)", "change_of_net_moment_muB": null}, "ground_state": {"method": "r²SCAN", "program": "dft", "energy_above_hull_meV_per_atom": 0, "magnetic_order": "none"}, "notes_on_the_results": {"notes": ["Relaxing moves the nearest atoms: 4 O by 0.12 to 0.26 Å outwards.", "It has a moment of 0.39 μB. This cell's electrons don't divide between the spins in whole numbers, as a lone defect's would, so its moment is unsure. The crystal's gap in r²SCAN is 2.36 eV, and the vacancy leaves 3.0 holes in the valence band or near it. Electrons or holes crowd the band of so small a cell, and an estimate of that, 0.64 eV, has been taken off the energy. Even so, the vacancy's energy can lie 0.5 eV from a lone one's.", "Many real oxides, nitrides and halides trap a hole on one or two anions beside a cation's vacancy, and a functional without exact exchange tends to spread it. So such a vacancy's empty levels may lie much deeper in the gap, and nothing here shows that it is a shallow acceptor.", "A learned potential (PET-OMat) gave DFT its first guess, and found no other low minimum by pushing the atoms around this vacancy. Seven further starting structures for DFT had a new bond between two of the vacancy's anions, or one anion moved into the empty site. Those gave no clearly lower form. Also relaxed: the same site from a starting structure with bonded anions, 0.35 eV higher, but 0.11 eV lower without our estimates for crowded bands (its largest move is S's 0.72 Å and its shortest new contact is S–S at 2.14 Å); the same site from a starting structure with an anion in the empty site, 0.78 eV higher (its largest move is S's 1.76 Å and its shortest new contact is O–S at 1.68 Å); the same site from a starting structure with bonded anions, 0.81 eV higher (its largest move is O's 0.72 Å and its shortest new contact is O–S at 1.69 Å); the same site from a starting structure with bonded anions, 2.45 eV higher; the same site from a starting structure with bonded anions, 4.04 eV higher. A hybrid might put the form with bonded anions lowest, since a functional without exact exchange favours holes that are spread out. HSE with 34.5% exact exchange and spin–orbit coupling puts the Te–Te pair of CdTe's Cd vacancy 0.52 eV under the tetrahedral form (Kavanagh et al., arXiv:2103.00984)."]}, "run_times": {"this_property": ["The learned potential PET-OMat, relaxations of a supercell with a vacancy (89 atoms, 1 defect position): 38 s on 16 vCPUs (Intel Xeon).", "r²SCAN relaxation in a fixed cell, 11 runs (2×2×2 k-mesh): from 23 s (90 atoms, 5 steps) to 2.6 min (89 atoms, 23 steps) on 16 vCPUs (AMD EPYC), summing to 13 min.", "r²SCAN single point, 20 runs (89 atoms): from 28 s (2×2×2 k-mesh, spin-polarised) to 1.7 min (3×3×3 k-mesh, spin-polarised) on 16 vCPUs (AMD EPYC), summing to 17 min.", "r²SCAN single point (10 atoms, 243 k-points): 6 s on 4 vCPUs (AMD EPYC).", "r²SCAN single point (10 atoms, 72 k-points): 5 s on 4 vCPUs (AMD EPYC).", "Together these used 8.3 vCPU-hours.", "Its runs, timed or not, include those on the perfect crystal, but not any shared ones behind its element's energy."]}}